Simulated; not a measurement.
{"formula": "Cu2ZnSnS4", "space_group": "I-4", "property": "the band gap in LAK, TASK, mTASK or HLE17, semilocal stand-ins for a hybrid", "method": {"name": "a meta-GGA made for gaps, starting from the crystal as relaxed in r²SCAN", "program": "VASP 6.6.1", "settings": {"functional": "LAK"}, "run_in": "LAK", "in_general": "Each meta-GGA is self-consistent on the ground state's structure and magnetic order, without spin–orbit coupling. In our tests against measured gaps, mean errors for s–p semiconductors and wide-gap insulators were: TASK +0.1 and −0.5 eV, mTASK +0.4 and +0.5, LAK −0.2 and −2.4, HLE17 −0.3 and −1.7, and r²SCAN −0.6 and −2.5. All were low for oxides with empty d shells, and TASK averaged −0.7 in oxides and fluorides. VASP gives the levels, and our own scripts find the band edges. Any check in GPAW calls Libxc through a wrapper of our own for LAK and HLE17, and makes some of its PAW files afresh."}, "values": {"band_gap_in_LAK_in_eV": 0.74, "excess_of_the_least_direct_gap_over_the_band_gap_in_LAK_in_eV": 0}, "structure": {"cell": {"a": 5.414, "c": 10.823}, "sites": [["Cu", "2a", 0, 0, 0], ["Cu", "2c", 0, 0.5, 0.25], ["Zn", "2b", 0, 0, 0.5], ["Sn", "2d", 0, 0.5, 0.75], ["S", "8g", 0.2422, 0.2642, 0.3791]], "relaxed_in": "r²SCAN", "starting_structure": "a measured one from the Crystallography Open Database"}, "notes_on_the_results": {"notes": ["Band gap in LAK, by VASP, on the structure that r²SCAN gave: 0.74 eV, direct, at Γ.", "Band gap in r²SCAN itself, by our DFT code in the ground state: 0.48 eV, direct, at Γ."]}, "run_times": {"this_calculation": ["VASP, LAK ground state and band-edge search (8 atoms, 128 k-points): 4.0 min on 16 vCPUs (AMD EPYC)."]}}